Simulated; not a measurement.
{"step": "SiBrI2* → SiI2* + Br*", "face": "ZrSi₂(021)", "about": "Part of a network of reactions for the thermal atomic layer deposition of ZrSi2 on itself. The slab was cut from the crystal at rev-vdW-DF2's lattice (a = 3.698, b = 14.789, c = 3.674 Å), and is 8.9 Å thick, with its lowest 56% of atoms held and Si outermost. In rev-vdW-DF2 it had the lowest surface energy, by only 2.8%, of 36 endings of 9 low-index faces that aren't polar, each in its smallest cell, at chemical potentials midway between those of the film's equilibria with its two neighbouring solids. In rev-vdW-DF2's tests of this slab with Cl, CO and an adatom, a finer k-mesh than the energies' moved an energy of adsorption by up to 0.02 eV (1.3%), a wider cell (where the site was the same) by 0.03 eV (2.3%), and more held layers by 0.10 eV (7.1%), where the percentages are of those energies' mean size. By rev-vdW-DF2's static energies this ending would take up more Si even at the film's Si-poor limit, so a lone fragment here binds to a face that would probably be partly covered.", "method": "Plane-wave PAW DFT in our DFT code. rev-vdW-DF2 made the structures and vibrations, from starts that learned potentials proposed, and r²SCAN+rVV10, optB88-vdW and RPBE are single points on those structures. optB88-vdW is close kin to rev-vdW-DF2, so their agreement shows little, and RPBE has no dispersion, so it binds large fragments too weakly. A star marks what is adsorbed. Each fragment is alone in its cell on a clean face, where a film that grows is crowded and rough. Energies are electronic, with no zero-point energy unless they say so. The slab is Zr18Si36, with its lowest 30 atoms held, in a cell of 0.92 nm² by 25 Å, with a dipole correction. Its k-mesh is 2×2 shifted for structures and 3×3 for energies, which are extrapolated from a Gaussian smearing of 0.2 eV. Each energy had a search for lower electronic states. rev-vdW-DF2's also tested for a magnet, and the other methods have spin only where it found one. Wavenumbers are with the slab held still, so by the reduced mass the stretch of a bond to one of its atoms is too low, by up to about half where that atom is much the lighter. Reactants and products are each at their lowest found, and apart, from runs that aren't among those timed here. Atoms count as bonded within 1.22 times the sum of their covalent radii plus 0.1 Å, and hollows of different stacking aren't told apart.", "search": "The learned potential PET-MAD began 18 scans and 40 guesses with the bonds half made, and refined the lowest, which it also tried at 24 other places. Another learned potential climbed from 32 copies of the lowest tops. DFT tried 3 of the lowest paths, and a lower one may exist. Moves between sites and conformers are taken to be faster than the step. One calculator jumped between all these structures, which is the likely cause of any warning on its trajectory's energy.", "known_errors": ["Against 15 barriers of small molecules on Ru, Rh, Ir and NiAl, derived from measurements (three are those of functionals that match molecular beams, one of them RPBE), the mean absolute error was 0.41 eV (46% of the mean size) in rev-vdW-DF2, 0.50 (55%) in r²SCAN+rVV10, 0.35 (39%) in optB88-vdW and 0.16 (18%) in RPBE. On average rev-vdW-DF2 put the 7 from the gas 0.56 eV (77%) too low, the 5 splittings on the surface 0.29 eV (31%) too low and the 3 recombinations 0.28 eV (22%) too high. In rev-vdW-DF2, 29 differences between them of over 0.2 eV (0.87 on average) were 58% off, and 86% had the right sign. So rev-vdW-DF2 missed our pass mark (0.2 eV and 25%, with differences under 50% off and 85% right in sign). RPBE met it. Trends between faces are barely tested. No measured case had a halogen, a precursor or a large ligand, or was on Mo or a silicide.", "A random 162 steps were searched again on PET-MAD alone, about three times as hard and from another seed. In rev-vdW-DF2 its top was over 0.1 eV lower (about 14% of a typical barrier) in 24, and that much higher in 11. Only 10 of the lower ones were converged saddles that lead to the products, and those were at most 0.5 eV lower.", "As a test of the program alone, VASP made r²SCAN+rVV10 single points on the same structures for 1099 steps of smaller fragments without spin. Its barriers differed from our DFT code's by a mean 0.004 eV (0.6% of their mean size), and by at most 0.03."], "outcome": "The top is a saddle that was converged on DFT's forces, with a negative curvature along its mode. DFT relaxations from its two sides gave the structures before and after it. Those could stop at 0.05 eV/Å, so either may be a shelf and no true minimum.", "top_above_the_reactants_eV": {"r²SCAN+rVV10": 0.65, "optB88-vdW": 0.44, "RPBE": 0.37}, "reaction_energy_eV": {"rev-vdW-DF2": -0.85, "r²SCAN+rVV10": -0.89, "optB88-vdW": -0.77, "RPBE": -0.89, "range": "0.12 eV, 14% of their mean size (0.12 eV without RPBE)", "signs": "agree"}, "rates": {"about": "By transition-state theory, at kT/h over the highest in free energy of the top and the two sides, with no tunnelling, diffusion or count of equivalent paths. Where two fragments meet, a constant is per site, and is to be multiplied by both coverages. The adsorbate's atoms vibrate harmonically on a rigid slab, with imaginary modes and those under 50 cm⁻¹ raised to that, which understates the entropy of what is loosely bound.", "°C": [200, 300, 400], "forward": {"rev-vdW-DF2_zero_point_change_to_the_top_eV": -0.02, "rev-vdW-DF2_prefactor_over_the_top_at_300_°C_per_s": "3.9e+12", "log10_rate_constant_per_s": {"rev-vdW-DF2": [8.2, 9.0, 9.6], "r²SCAN+rVV10": [5.9, 7.1, 8.0], "optB88-vdW": [8.1, 8.9, 9.5], "RPBE": [8.8, 9.5, 10.0], "range": [2.9, 2.4, 2.0], "range_without_RPBE": [2.3, 1.9, 1.6]}}, "backward": {"rev-vdW-DF2_zero_point_change_to_the_top_eV": -0.02, "rev-vdW-DF2_prefactor_over_the_top_at_300_°C_per_s": "5.6e+12", "log10_rate_constant_per_s": {"rev-vdW-DF2": [-0.7, 1.6, 3.3], "r²SCAN+rVV10": [-3.5, -0.6, 1.4], "optB88-vdW": [0.0, 2.2, 3.8], "RPBE": [-0.6, 1.8, 3.4], "range": [3.5, 2.8, 2.4], "range_without_RPBE": [3.5, 2.8, 2.4]}}}, "in_rev-vdW-DF2": {"apart": {"SiBrI2*": "Si to 1 Si; I to 1 Zr (×2)", "Br*": "Br to 1 Si and 1 Zr", "SiI2*": "Si to 2 Si and 1 Zr; I to 1 Zr"}, "along_the_path": {"before": {"eV_against_the_top_on_the_structures_mesh": -0.04, "parting_Br1–Si2_Å": 2.53, "bonded": "Br to 1 Zr; Si to 2 Si and 1 Zr"}, "top": {"eV_against_the_top_on_the_structures_mesh": 0.0, "parting_Br1–Si2_Å": 2.88, "bonded": "Br to 1 Si and 1 Zr; Si to 2 Si and 1 Zr"}, "after": {"eV_against_the_top_on_the_structures_mesh": -0.79, "parting_Br1–Si2_Å": 4.76, "bonded": "Br to 1 Si and 1 Zr; Si to 2 Si and 1 Zr; I to 1 Zr"}}, "at_the_top": {"bonds_to_the_slab_Å": {"Br1–Si(s)": [2.65], "Br1–Zr(s)": [2.94], "Si2–Zr(s)": [2.69], "Si2–Si(s)": [2.86, 2.91]}, "own_bonds_Å": {"Br1–Si2": 2.88, "Si2–I3": 2.54, "Si2–I4": 2.54}, "bader_charge_e": -0.65, "bader_charges_e": {"Br1": -0.51, "Si2": 0.64, "I3": -0.38, "I4": -0.4}, "work_function_eV": {"clean": 4.95, "with_it": 5.08}, "d_band_centre_of_the_bonded_atoms_when_clean_eV": 1.29, "largest_move_of_a_slab_atom_Å": 0.13, "wavenumbers_cm-1": "56i 19 24 28 54 60 65 91 103 132 280 329", "structure_Å": "Br1 0.00 0.00 1.48; Si2 -0.95 -2.72 1.39; I3 0.66 -3.50 3.19; I4 -3.01 -2.26 2.80; Zr(s) 1.12 -0.21 -1.22; Si(s) -1.65 -0.61 -0.50; Zr(s) -0.94 -3.23 -1.24; Si(s) 1.55 -2.75 0.01"}}, "run_times": ["a search for a fragment's poses with the learned potential PET-MAD (58 atoms): 364 s on 16 vCPUs (Intel Xeon).", "a search for a step's saddles with the learned potential PET-MAD (58 atoms): 825 s on 16 vCPUs (Intel Xeon).", "rev-vdW-DF2 search for a saddle and its ends in our DFT code, with the learned potential PET-MAD choosing the steps (58 atoms): 575 s on 16 vCPUs (Intel Xeon).", "rev-vdW-DF2 relaxation of a slab in our DFT code (54 atoms): 18 s on 16 vCPUs (AMD EPYC).", "rev-vdW-DF2 single point on a slab in our DFT code, with a search for lower electronic states, 3 runs (54 to 58 atoms): 11 to 101 s each on 16 vCPUs (AMD EPYC).", "r²SCAN+rVV10 single point on a slab in our DFT code, with a search for lower electronic states, 2 runs (54 to 58 atoms): 105 to 129 s each on 16 vCPUs (Intel Xeon).", "optB88-vdW single point on a slab in our DFT code, with a search for lower electronic states, 2 runs (54 to 58 atoms): 21 to 50 s each on 16 vCPUs (AMD EPYC, Intel Xeon).", "RPBE single point on a slab in our DFT code, with a search for lower electronic states, 2 runs (54 to 58 atoms): 16 to 26 s each on 16 vCPUs (AMD EPYC).", "searches for saddles and their ends with a learned potential, and not DFT (58 atoms): 19 s on one shared H100.", "rev-vdW-DF2 force constants of an adsorbate by finite differences in our DFT code (58 atoms): 301 s on 16 vCPUs (Intel Xeon)."]}